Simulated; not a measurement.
{"material": "amorphous SiO₂/largely crystalline HfO₂ with an oxide layer of 75% Gd and 25% In", "family": "dipole layers between amorphous silica and largely crystalline hafnia", "design": {"dopant": "Gd", "codopant": "In", "share": 25}, "added_cations_1e14_per_cm2": {"Gd": 5.44, "In": 1.81}, "method": "Learned potentials made this structure. NEP89 quenched the two films, and PET-MAD relaxed them, and then, with every mass set to 25 u, melted the middle of the stack at 5000 K, held it at 3200 K for 4.5 ps, cooled it to 1400 K in 9 ps and then to 100 K, and relaxed it. r²SCAN in VASP at 420 eV (PAW, Γ point, dipole correction) then relaxed it for up to 12 steps, towards 0.12 eV/Å. Atoms tagged 0 stayed where the potentials put them, and those tagged 2 moved as one body. A threshold shift is the vacuum step of a blank, which is the same stack with a layer of HfO₂, less this stack's. The learned potential is poor for open 4f shells, so it melted Y in place of Gd, and only the DFT relaxation tells the two apart. There Gd is trivalent, with its 4f electrons held in the core, so their levels are left out of the gap. Our DFT code has no PAW file of Eu, Gd or Yb with 4f in the core, so VASP calculated these cells. The undoped ones are our DFT code's.", "check_against_measurements": "This method missed its check: for six elements, differences between mean shifts were 0.32 V off, where 0.25 was allowed and predicting no change gives 0.44. That supports a large change's direction, and not its size. The other quantities are unchecked. Measured with Gd alone, in other stacks: about −0.35 V from a cap of unknown dose, though +0.11 V without the gate's silicon overlayer (Caraveo-Frescas et al., Applied Physics Letters, 2012). No measured shift was compared for In.", "limits": "There is no silicon channel, gate metal or fixed charge, and the layer was put at the interface by hand. The potentials have no explicit long-range electrostatics. PET-MAD's energies favour large dipoles more than r²SCAN's do, so it probably exaggerates differences between layers. The slab's free faces can set its gap. The melt's height is fixed by an assumed volume for each oxide, which the added thickness mostly repeats.", "note": "This is one small glass. Its step scatters from glass to glass by 0.6 to 1.2 V, depending on the layer, so only the mean of many is a prediction. A state's shares are of its weight inside VASP's PAW spheres, and another division would give other shares.", "zero_of_the_shifts": "The blank only adds HfO₂ to HfO₂, which should shift nothing, yet its vacuum step lies 0.26 ± 0.05 V from that of the stack with no layer, for an unknown cause. So the zero of these shifts is unsure by about that much, and those from the blank were mostly more negative than the measured ones.", "threshold_shift_of_all_cells_V": {"mean": -0.324, "standard_error": 0.075, "cells": 127, "mean_from_the_stack_with_no_layer": -0.064}, "r2SCAN": {"vacuum_step_hafnia_less_silica_eV": -0.377, "slab_gap_eV": 1.62, "highest_filled_state_shares": {"O": 0.92, "Si": 0.0, "Hf": 0.05, "Gd": 0.03, "In": 0.0}, "lowest_empty_state_shares": {"O": 0.37, "Si": 0.02, "Hf": 0.01, "Gd": 0.02, "In": 0.58}, "threshold_shift_V": -0.992, "largest_force_left_eV_per_angstrom": 0.093, "dopants": {"Gd": {"effective_coordination_number": 5.32, "oxygen_bond_angstrom": 2.267, "share_of_its_oxygens_on_Si": 0.5, "share_of_its_oxygens_on_Hf": 0.58}, "In": {"effective_coordination_number": 3.62, "oxygen_bond_angstrom": 2.057, "share_of_its_oxygens_on_Si": 0.75, "share_of_its_oxygens_on_Hf": 0.12}}, "Si_O_Si_bridges": 38, "oxygens_on_one_Si": 20, "O_O_bonds": 0}, "structure_from_the_learned_potentials": {"cell_angstrom": [10.5, 10.5, 29.0], "elements": "O O Si O O O O Si Si O O Si O O O Si O O Si Si Si O O Si O O O Si O O Si Si O O O O O Si Si O O O Si Si O O Si O O Si O O O O O O O O O Si O Si Si O O O O Si Si O O Si Hf O O O Hf Hf O O O Hf O Hf O Hf Hf O O Hf Hf O O O O Hf O O O O Hf Hf O Hf Hf O O O O O O O O O Hf Hf Hf Hf O O O O O Hf O O Hf O O O O Hf O O O Hf Hf O O O Hf O O O O O O O Gd O Gd Gd O O O O O Gd O In In O Gd Gd", "tags": "10001011101011000110110111110011001110110101000100010101111001010000100011221212111121222222212221121212211211221112122212211111111212221122122111111111111111111111", "positions_angstrom": [[10.331, 8.822, 11.471], [0.514, 7.755, 8.113], [7.578, 5.099, 6.151], [5.448, 2.96, 7.505], [1.206, 3.754, 11.019], [6.96, 9.418, 5.934], [7.14, 0.668, 14.541], [1.759, 5.214, 11.251], [2.919, 0.359, 9.722], [1.35, 4.02, 5.567], [5.467, 2.568, 14.491], [0.034, 3.964, 6.551], [1.685, 0.898, 10.54], [7.854, 2.932, 15.683], [3.249, 5.728, 5.797], [6.077, 6.374, 8.405], [7.47, 6.648, 5.577], [8.171, 7.426, 11.506], [4.306, 3.924, 11.301], [3.808, 7.034, 6.561], [7.353, 3.28, 11.489], [4.439, 3.981, 9.704], [5.039, 7.69, 5.732], [6.901, 5.483, 18.931], [2.977, 9.255, 15.74], [8.023, 9.946, 10.472], [7.556, 2.112, 10.328], [8.207, 6.165, 10.474], [6.71, 7.757, 7.838], [0.316, 5.029, 7.743], [7.913, 0.7, 9.42], [4.394, 8.629, 15.152], [4.504, 6.445, 7.935], [2.979, 3.756, 7.638], [9.53, 6.223, 9.569], [4.046, 10.242, 10.854], [7.704, 2.69, 12.961], [4.164, 3.02, 8.462], [8.722, 8.972, 11.599], [1.709, 6.103, 9.862], [4.05, 3.232, 5.314], [8.285, 8.938, 15.626], [5.555, 2.891, 5.899], [8.458, 10.17, 14.578], [9.461, 0.794, 8.745], [3.743, 1.508, 8.871], [9.966, 0.881, 7.216], [8.409, 9.567, 13.053], [0.534, 10.145, 6.903], [2.902, 4.169, 6.047], [2.411, 9.718, 8.642], [6.643, 6.196, 9.928], [6.595, 4.036, 5.387], [0.896, 5.845, 12.49], [0.008, 2.388, 6.939], [5.513, 5.168, 19.722], [7.693, 4.27, 18.225], [4.136, 7.15, 14.587], [3.674, 2.584, 11.907], [0.559, 6.25, 8.754], [9.084, 4.483, 5.985], [7.065, 2.316, 14.461], [1.488, 8.949, 7.557], [5.885, 3.909, 11.704], [8.576, 0.774, 6.405], [6.12, 1.372, 5.724], [6.996, 5.216, 7.686], [7.029, 0.372, 6.66], [0.889, 8.797, 12.708], [2.605, 8.134, 6.671], [6.599, 0.377, 8.284], [6.583, 7.89, 6.214], [1.34, 0.009, 15.188], [3.095, 8.93, 19.995], [6.535, 5.534, 23.678], [1.616, 0.286, 21.872], [4.24, 3.543, 19.345], [2.727, 9.033, 22.154], [0.261, 2.22, 19.979], [9.392, 3.784, 21.673], [5.535, 9.055, 19.094], [1.566, 5.582, 18.316], [2.896, 1.32, 14.311], [9.527, 3.682, 19.383], [4.092, 2.036, 23.642], [2.063, 8.952, 17.956], [0.14, 0.283, 23.259], [4.146, 0.287, 21.678], [9.341, 2.036, 23.633], [2.73, 2.036, 22.162], [7.977, 5.533, 22.15], [9.34, 5.539, 23.629], [6.536, 9.029, 23.678], [4.763, 9.446, 13.708], [1.284, 2.034, 23.686], [5.391, 0.28, 23.263], [4.143, 3.783, 21.678], [8.558, 9.028, 19.987], [9.347, 5.891, 14.842], [6.862, 3.781, 21.871], [4.439, 7.195, 19.493], [5.39, 7.281, 23.256], [0.886, 7.607, 18.902], [5.39, 3.782, 23.264], [7.978, 2.033, 22.156], [0.109, 5.43, 19.756], [3.002, 5.552, 19.924], [1.613, 3.784, 21.872], [5.079, 3.342, 17.486], [5.586, 8.872, 16.202], [9.39, 7.283, 21.667], [6.863, 0.282, 21.868], [0.166, 4.155, 17.683], [1.415, 1.652, 16.436], [1.54, 1.721, 18.551], [0.138, 3.784, 23.261], [7.044, 8.728, 17.547], [2.727, 5.536, 22.156], [1.282, 5.536, 23.68], [9.394, 0.288, 21.671], [3.38, 5.217, 11.733], [4.141, 7.281, 21.672], [6.535, 2.03, 23.682], [4.4, 0.154, 19.622], [7.67, 0.045, 18.04], [0.657, 10.387, 18.891], [9.262, 0.474, 19.432], [3.132, 0.29, 18.057], [9.389, 1.982, 17.881], [3.273, 7.235, 17.918], [8.123, 2.107, 20.042], [0.138, 7.283, 23.253], [8.803, 7.458, 17.68], [1.609, 7.284, 21.861], [4.093, 9.032, 23.628], [7.977, 9.032, 22.148], [9.909, 7.496, 15.909], [5.471, 1.819, 19.471], [6.861, 7.283, 21.861], [1.284, 9.03, 23.678], [9.586, 7.286, 19.593], [9.342, 9.034, 23.624], [4.091, 5.536, 23.634], [8.08, 5.808, 20.03], [9.791, 0.527, 14.927], [2.975, 1.944, 20.04], [1.094, 6.498, 16.464], [0.411, 8.158, 14.135], [1.476, 2.057, 12.334], [10.446, 3.003, 13.71], [10.076, 2.925, 15.951], [2.159, 6.32, 14.461], [2.603, 3.641, 18.095], [6.317, 6.838, 18.239], [2.414, 4.335, 14.958], [0.585, 9.196, 16.563], [2.215, 7.932, 12.34], [4.624, 1.072, 13.162], [8.324, 4.677, 11.346], [4.053, 8.548, 11.993], [9.746, 4.807, 13.182], [1.258, 10.324, 13.11], [7.003, 2.213, 17.841], [3.488, 2.914, 15.934]]}, "structure_after_r2SCAN": {"cell_angstrom": [10.5, 10.5, 29.0], "elements": "O O Si O O O O Si Si O O Si O O O Si O O Si Si Si O O Si O O O Si O O Si Si O O O O O Si Si O O O Si Si O O Si O O Si O O O O O O O O O Si O Si Si O O O O Si Si O O Si Hf O O O Hf Hf O O O Hf O Hf O Hf Hf O O Hf Hf O O O O Hf O O O O Hf Hf O Hf Hf O O O O O O O O O Hf Hf Hf Hf O O O O O Hf O O Hf O O O O Hf O O O Hf Hf O O O Hf O O O O O O O Gd O Gd Gd O O O O O Gd O In In O Gd Gd", "tags": "10001011101011000110110111110011001110110101000100010101111001010000100011221212111121222222212221121212211211221112122212211111111212221122122111111111111111111111", "positions_angstrom": [[10.345, 8.86, 11.31], [0.514, 7.755, 8.113], [7.578, 5.099, 6.151], [5.448, 2.96, 7.505], [1.366, 3.758, 10.836], [6.96, 9.418, 5.934], [7.379, 0.709, 14.653], [1.853, 5.222, 11.129], [2.953, 0.328, 9.718], [1.35, 4.02, 5.567], [5.614, 2.532, 14.383], [0.034, 3.964, 6.551], [1.701, 0.885, 10.487], [8.033, 3.098, 15.426], [3.249, 5.728, 5.797], [6.077, 6.374, 8.405], [7.47, 6.648, 5.577], [8.186, 7.465, 11.476], [4.377, 4.006, 11.233], [3.808, 7.034, 6.561], [7.385, 3.288, 11.381], [4.524, 4.037, 9.636], [5.039, 7.69, 5.732], [7.094, 5.406, 18.67], [3.218, 9.136, 15.407], [7.982, 9.974, 10.446], [7.548, 2.164, 10.183], [8.212, 6.194, 10.459], [6.71, 7.757, 7.838], [0.316, 5.029, 7.743], [7.907, 0.713, 9.385], [4.685, 8.64, 14.852], [4.504, 6.445, 7.935], [2.979, 3.756, 7.638], [9.544, 6.232, 9.563], [4.102, 10.185, 10.794], [7.699, 2.512, 12.76], [4.164, 3.02, 8.462], [8.752, 9.013, 11.533], [1.776, 6.134, 9.77], [4.05, 3.232, 5.314], [8.523, 8.92, 15.492], [5.555, 2.891, 5.899], [8.668, 10.196, 14.506], [9.461, 0.794, 8.745], [3.743, 1.508, 8.871], [9.966, 0.881, 7.216], [8.494, 9.657, 12.97], [0.534, 10.145, 6.903], [2.902, 4.169, 6.047], [2.411, 9.718, 8.642], [6.643, 6.222, 9.925], [6.595, 4.036, 5.387], [0.963, 5.821, 12.353], [0.008, 2.388, 6.939], [5.713, 5.102, 19.475], [7.906, 4.196, 17.982], [4.384, 7.276, 13.944], [3.735, 2.654, 11.773], [0.559, 6.25, 8.754], [9.084, 4.483, 5.985], [7.214, 2.316, 14.337], [1.488, 8.949, 7.557], [5.946, 3.957, 11.665], [8.576, 0.774, 6.405], [6.12, 1.372, 5.724], [6.996, 5.216, 7.686], [7.029, 0.372, 6.66], [0.966, 8.769, 12.494], [2.605, 8.134, 6.671], [6.599, 0.377, 8.284], [6.583, 7.89, 6.214], [1.581, -0.036, 14.991], [3.291, 8.87, 19.7], [6.743, 5.466, 23.378], [1.824, 0.218, 21.572], [4.419, 3.502, 19.097], [2.935, 8.965, 21.854], [0.449, 2.15, 19.685], [9.6, 3.717, 21.374], [5.724, 8.992, 18.832], [1.75, 5.519, 18.086], [3.088, 1.254, 14.076], [9.718, 3.623, 19.145], [4.3, 1.968, 23.343], [2.273, 8.866, 17.743], [0.348, 0.215, 22.96], [4.354, 0.219, 21.378], [9.549, 1.968, 23.334], [2.938, 1.968, 21.863], [8.184, 5.466, 21.85], [9.547, 5.471, 23.33], [6.744, 8.961, 23.379], [5.132, 9.572, 13.53], [1.491, 1.966, 23.386], [5.599, 0.213, 22.963], [4.351, 3.715, 21.379], [8.751, 8.949, 19.695], [9.387, 5.902, 14.728], [7.07, 3.714, 21.572], [4.653, 7.127, 19.22], [5.598, 7.213, 22.957], [1.078, 7.532, 18.626], [5.598, 3.714, 22.964], [8.186, 1.965, 21.856], [0.309, 5.374, 19.516], [3.211, 5.489, 19.637], [1.821, 3.716, 21.573], [5.264, 3.374, 17.266], [5.816, 8.671, 15.969], [9.598, 7.215, 21.367], [7.071, 0.215, 21.569], [0.36, 4.108, 17.467], [1.627, 1.621, 16.193], [1.741, 1.647, 18.296], [0.346, 3.716, 22.962], [7.269, 8.644, 17.35], [2.934, 5.468, 21.857], [1.49, 5.469, 23.38], [9.602, 0.22, 21.372], [3.466, 5.307, 11.645], [4.349, 7.214, 21.373], [6.743, 1.962, 23.383], [4.593, 0.098, 19.341], [7.869, -0.036, 17.804], [0.849, 10.327, 18.612], [9.459, 0.403, 19.156], [3.327, 0.211, 17.76], [9.565, 1.908, 17.605], [3.484, 7.165, 17.646], [8.323, 2.036, 19.756], [0.346, 7.216, 22.954], [8.992, 7.374, 17.458], [1.817, 7.216, 21.562], [4.301, 8.964, 23.329], [8.184, 8.965, 21.849], [10.1, 7.458, 15.722], [5.638, 1.757, 19.18], [7.068, 7.215, 21.561], [1.492, 8.963, 23.379], [9.788, 7.206, 19.34], [9.55, 8.967, 23.324], [4.299, 5.469, 23.334], [8.282, 5.748, 19.754], [10.04, 0.517, 14.765], [3.17, 1.866, 19.754], [1.283, 6.411, 16.205], [0.497, 8.055, 13.886], [1.566, 2.077, 12.263], [10.404, 3.015, 13.431], [10.252, 2.911, 15.724], [2.34, 6.319, 14.202], [2.781, 3.585, 17.85], [6.506, 6.768, 17.995], [2.595, 4.276, 14.579], [0.846, 9.119, 16.309], [2.262, 7.929, 12.0], [4.84, 1.13, 12.875], [8.344, 4.688, 11.281], [4.157, 8.499, 12.038], [9.782, 4.874, 13.068], [1.393, 10.257, 12.964], [7.183, 2.137, 17.563], [3.661, 2.886, 15.714]]}, "run_times": ["melt and quench of 2 cells with the learned potential PET-MAD, 64 runs (164 atoms): 2,525 to 8,018 s each on 4 vCPUs (AMD EPYC, Intel Xeon).", "r²SCAN relaxation in VASP, 128 runs (164 atoms): 1,011 to 12,956 s each on 16 vCPUs (AMD EPYC, Intel Xeon).", "HSE06 single point in VASP, 4 runs (164 atoms): 1,352 to 2,880 s each on 16 vCPUs (AMD EPYC)."]}